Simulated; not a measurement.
{"formula": "La2RuRh3P4", "space_group": "P-4m2", "property": "orbital make-up of the electronic states", "method": {"name": "r²SCAN, with Löwdin's projections of the states", "program": "our DFT code", "known_error": "In our tests on 61 crystals, our DFT code and VASP agreed within 0.05 eV on a centre and 1 point on a share nine times in ten, but another choice of orbitals often changes a share by 10 to 60% of itself, and typically moves a centre by 0.1 eV, or by 0.3 for an early metal's d and 0.7 for a metal's p."}, "notes": ["Our DFT code projects the states on free atoms' orbitals, made orthogonal by Löwdin's method, and our own script averages over energy, so counts and shares are approximate.", "A shell's centre is the mean energy of the middle 80% of its filled states, over all its element's atoms, and its marks are the means around their 10% and 90% points. Its count includes its share of the bonds, so a formally empty shell has one too.", "Energies are from the Fermi level, and states are counted down to −12 eV, or −17 for La 5d and P 3p. A shell may have gaps between its marks, so its centre is a mean and needn't be a level. Weight in a distant band can pull a mark far out, and the centre too.", "Densities of states are of both spins, and are converged to about 5%, except beside narrow peaks and in dips. Those at the Fermi level are averaged over about 0.1 eV, so beside a steep edge they take in its tail.", "The rest of the states lies in shells that aren't named, such as most elements' outer s, or in no orbital, as between the atoms. Most metals' empty p shells aren't projected on, so their neighbours' counts and shares take in part of that weight.", "The d shell of La is wide enough to take in part of the neighbours' states, so its weight in the filled states and at the Fermi level can be too high.", "The f shell of La is empty in the free atom, so its count is mixed in from other states, and its weight in the filled states and at the Fermi level depends much on the projection."], "structure": {"cell": {"a": 4.197, "c": 9.6}, "sites": [["La", "2g", 0, 0.5, 0.2611], ["Ru", "1a", 0, 0, 0], ["Rh", "1b", 0.5, 0.5, 0], ["Rh", "2g", 0, 0.5, 0.6101], ["P", "1c", 0.5, 0.5, 0.5], ["P", "1d", 0, 0, 0.5], ["P", "2g", 0, 0.5, 0.8695]], "relaxed_in": "r²SCAN", "starting_structure": "a calculated one from the Alexandria database"}, "values": {"filled_shells": {"La 5d": {"electrons_per_atom": 2.3, "centre_eV": -3.14, "lower_mark_eV": null, "upper_mark_eV": -0.5}, "La 4f": {"electrons_per_atom": 0.2, "centre_eV": -2.24, "lower_mark_eV": -6.1, "upper_mark_eV": -0.4}, "Ru 4d": {"electrons_per_atom": 7.4, "centre_eV": -2.78, "lower_mark_eV": -5.5, "upper_mark_eV": -1.0}, "Rh 4d": {"electrons_per_atom": 8.2, "centre_eV": -3.41, "lower_mark_eV": -5.9, "upper_mark_eV": -1.4}, "P 3p": {"electrons_per_atom": 3.5, "centre_eV": -4.57, "lower_mark_eV": -6.7, "upper_mark_eV": -1.2}}, "states_at_the_fermi_level_per_eV_per_atom": 0.42, "mean_states_per_eV_per_atom_in_ranges_from_the_fermi_level": {"−1.5 to 0 eV": 0.53, "−0.3 to 0 eV": 0.35, "0 to 0.3 eV": 0.47, "0 to 1.5 eV": 0.44}, "shares_at_the_fermi_level_percent": {"La 5d": 28, "P 3p": 22, "Rh 4d": 22, "Ru 4d": 15, "La 4f": 4, "the rest": 10}, "states_at_the_fermi_level_per_eV_per_atom_of_its_element": {"La 5d": 0.58, "La 4f": 0.087, "Ru 4d": 0.61, "Rh 4d": 0.31, "P 3p": 0.23}}, "ground_state": {"method": "r²SCAN", "program": "our DFT code", "energy_above_hull_meV_per_atom": 5, "magnetic_order": "none"}, "notes_on_the_results": {"notes": ["Part of La 5d lies far down, among the s bands, which pull its lower mark down to −9.5 eV, so that isn't given as a value.", "Within 1.5 eV of the Fermi level the density of states, per eV and atom and averaged over about 0.1 eV, is highest (0.86) at the lower end of that range. Within 1.5 eV of the Fermi level it is lowest (0.31) at +1.40 eV."]}, "run_times": {"this_property": ["Our DFT code, r²SCAN single point with density of states (10 atoms, 324 k-points, 1,792-point k-mesh for the density of states): 34 s on 16 vCPUs (AMD EPYC)."]}}